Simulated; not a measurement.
{"formula": "Na3AcO3", "space_group": "Pm-3m", "property": "band gap", "method": {"name": "HSE06, without phonons or spin–orbit coupling, but for the values that name the coupling", "program": "dft", "known_error": "In our tests on 150 semiconductors to which it gave 1 to 4 eV, HSE06 missed the measured gap by 0.3 eV on average, and was up to about 1 eV too narrow in ionic ones."}, "notes": ["The change that spin–orbit coupling makes to the gap is from HSE06 made self-consistent with it.", "In our tests on 16 gaps under 4 eV, HSE06 with the coupling was 0.2 eV narrower than measured on average, and it can be 1 eV narrower in an ionic crystal."], "structure": {"cell": {"a": 4.994}, "sites": [["Na", "3c", 0, 0.5, 0.5], ["Ac", "1a", 0, 0, 0], ["O", "3d", 0.5, 0, 0]], "relaxed_in": "r²SCAN", "starting_structure": "a calculated one from the Alexandria database"}, "values": {"band_gap_eV": 1.72, "gap_type": "direct", "valence_top_at": "Γ", "conduction_bottom_at": "Γ", "least_direct_gap_eV": 1.72, "band_gap_with_spin_orbit_eV": 1.28, "least_direct_gap_with_spin_orbit_eV": 1.28}, "ground_state": {"method": "r²SCAN", "program": "dft", "energy_above_hull_meV_per_atom": 41, "band_gap_eV": 0.8, "band_gap_with_spin_orbit_eV": 0.41, "magnetic_order": "none"}, "run_times": {"this_property": ["HSE06 single point, 2 runs (7 atoms): 8 s (32 k-points) and 15 s (128 k-points) on 16 vCPUs (Intel Xeon).", "HSE06+SOC single point (7 atoms, 32 k-points): 86 s on 16 vCPUs (Intel Xeon).", "Together these used 29 vCPU-minutes."]}}